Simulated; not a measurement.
{"formula": "C5H5AlBr3N", "space_group": "P2_1/c", "property": "spin–orbit splittings at the band edges", "method": {"name": "r²SCAN with spin–orbit coupling", "program": "dft", "known_error": "In our tests on 11 semiconductors with no atom heavier than tellurium, r²SCAN's split-off energies were typically 5% under the measured ones (in Carrier and Wei, arXiv:cond-mat/0403409), while its gaps are usually too narrow, and its spin splittings have had only one test against measurement (Sakano et al., arXiv:1205.3005)."}, "notes": ["The bands, and so the gap, were made self-consistent with spin–orbit coupling, with no atom moved.", "The crystal has an inversion, which with time reversal keeps every level twofold, so no band's spins are split.", "Coordinates of k are in the reciprocal axes of the conventional cell.", "The remaining notes are on the crystal's structure and ground state.", "In a crystal of molecules, the gap in r²SCAN+rVV10 was typically 35 to 45% narrower than by G₀W₀ in our tests."], "structure": {"cell": {"a": 6.618, "b": 16.008, "c": 10.114, "beta": 116.87}, "sites": [["N", "4e", 0.2283, 0.1972, 0.2203], ["H", "4e", 0.1088, 0.7128, 0.4302], ["H", "4e", 0.1048, 0.5379, 0.7147], ["H", "4e", 0.2026, 0.5624, 0.4368], ["H", "4e", 0.4393, 0.6703, 0.1303], ["H", "4e", 0.4956, 0.0179, 0.3712], ["Al", "4e", 0.3054, 0.1864, 0.7182], ["C", "4e", 0.0182, 0.1675, 0.1359], ["C", "4e", 0.0314, 0.5836, 0.3678], ["C", "4e", 0.1399, 0.0283, 0.2167], ["C", "4e", 0.3565, 0.0589, 0.304], ["C", "4e", 0.3946, 0.1436, 0.304], ["Br", "4e", 0.029, 0.1248, 0.5126], ["Br", "4e", 0.3379, 0.1266, 0.9325], ["Br", "4e", 0.3494, 0.6865, 0.7841]], "relaxed_in": "r²SCAN+rVV10", "starting_structure": "a measured one from the Crystallography Open Database"}, "values": {"r²SCAN_gap_without_the_coupling_eV": 3.84, "r²SCAN_gap_with_the_coupling_eV": 3.78, "valence_top_at": "near k = (0.5, 0, −0.17)", "conduction_bottom_at": "zone-boundary point k = (0.5, 0, 0)", "valence_spin_splitting_meV": 0, "valence_spin_splitting_coefficient_α_eV_Å": 0, "conduction_spin_splitting_meV": 0, "conduction_spin_splitting_coefficient_α_eV_Å": 0}, "ground_state": {"method": "r²SCAN+rVV10", "program": "dft", "energy_above_hull_meV_per_atom": 148, "magnetic_order": "none"}, "notes_on_the_results": {"notes": ["Without the coupling, neither edge is a threefold level that lies clear of the other bands, so no split-off energy is given."]}, "run_times": {"this_property": ["r²SCAN single point, 2 runs (60 atoms): 8 s (12 k-points) and 22 s (40 k-points) on 16 vCPUs (Intel Xeon).", "r²SCAN single point with band energies, 2 runs (60 atoms, 12 k-points): 7 s (bands at 5 k-points) and 22 s (bands at 28 k-points) on 16 vCPUs.", "r²SCAN+SOC single point with band energies (60 atoms, 12 k-points, with a search for the band edges over many further k-points): 43 s on 16 vCPUs (Intel Xeon).", "Together these used 27 vCPU-minutes."]}}